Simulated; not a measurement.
{"reaction": "Pd(acac)2 → Pd(acac) + acac", "what": "Loss of acac from bis(acetylacetonato)palladium as a radical, in the gas", "ligands": {"acac": "acetylacetonato"}, "about": "Each species is calculated as one uncharged molecule in vacuum, in its lowest form found, whatever its form in a real solid, liquid or vapour. Molecules are chosen to fill series, and some have never been made.", "series": ["Loss of acac from M(acac)2 as a radical, in the gas", "Loss of X from PdX2 as a radical, in the gas"], "method": {"program": "Our DFT code, in Gaussian basis sets, with all electrons and scalar relativity (X2C).", "structures": "Shapes, conformers and spins were searched with the learned potential OrbMol-v2. The lowest few of each spin were then relaxed in PBE0-D3(BJ), which also gave the harmonic vibrations. That used x2c-TZVPPall on C and H, and the energies' basis on other atoms.", "energies": "Single points on those structures, each with a search for lower electronic states, in x2c-TZVPPall (quadruple zeta from K on) with added diffuse functions, and with no counterpoise correction. Open shells are unrestricted, and so is a singlet where that lowers it. Each species has the spin that is lowest in ωB97M-V, which is the main method. ωB97M(2) is a double hybrid. Its second-order term can fail badly for a partly filled d shell, above all in the first row.", "CCSD(T)": "On restricted Hartree–Fock orbitals, in x2c-TZVPPall, plus MP2's change on going to x2c-QZVPPall with added diffuse functions. Hf to Hg instead have cc-pwCVTZ-PP and cc-pwCVQZ-PP, with core potentials. The valence is correlated, with any shells just under it, and the rest is frozen. It isn't extrapolated to a complete basis.", "ωB97M-V in PySCF": "A repeat in a second code, PySCF, on the same structures, in def2-TZVPPD, which has core potentials beyond Kr and otherwise no relativity.", "thermal_terms": "An ideal gas at 1 bar, of rigid rotors with PBE0-D3(BJ)'s unscaled harmonic vibrations. The entropy of modes under about 100 cm⁻¹ is damped by Grimme's formula. Only one conformer counts, so entropies and free energies of floppy molecules are rough. All the methods share these terms, and the spin–orbit shift.", "charges_and_bond_orders": "Intrinsic charges and spin populations come from our DFT code's own form of intrinsic atomic orbitals, and bond orders are Wiberg–Mayer indices in similar orbitals.", "spin_orbit_coupling": "Its shift is that of self-consistent two-component PBE0, in a triple-zeta basis with spin–orbit core potentials on heavy atoms. A light degenerate radical has its first-order lowering instead, and a free F, Cl or Br atom has its hydride's shift plus that lowering (an atom's from our DFT code's built-in PBE atom)."}, "check_against_measurements": "This reaction counts as unchecked, as the check had too few cases like it. On 30 measured transition metals' bond enthalpies (nearly all to F, Cl or methyl, and none of them to Zr or Hf), ωB97M-V is off by a mean of 18 kJ/mol (4.8%), and passes the marks that were set beforehand.", "check_of_the_search": "Of 139 random reactions that were searched again, with 2.5 times the effort and other random starts, 0 of 263 species and 2 of 32 saddles came out over 4 kJ/mol lower. The largest fall in a barrier was 41 kJ/mol (13%). The reaction enthalpies moved by a mean of 0.1 kJ/mol (0.04%). That leaves out 1 whose repeat hadn't ended.", "doubts": ["Some of these results are doubtful; see the notes after them."], "products_less_reactants": {"enthalpy_at_298_K_kJ_per_mol": {"ωB97M-V": 323.4, "PBE0-D3(BJ)": 334.6, "r²SCAN-D4": 368.1, "ωB97M(2)": 358.1, "CCSD(T)": 353.2, "ωB97M-V in PySCF": 323.8}, "agreement": "The 6 values agree on its sign. They span 45 kJ/mol, or 14% of ωB97M-V's.", "its_parts_kJ_per_mol": {"ωB97M-V electronic energy": 337.1, "spin–orbit shift": -0.1, "PBE0-D3(BJ) zero-point energy": -16.3, "heating to 298 K": 2.8}, "PBE0-D3(BJ)_entropy_at_298_K_J_per_mol_K": 237, "ωB97M-V_Gibbs_energy_at_1_bar_kJ_per_mol": {"298 K": 253, "500 K": 203, "700 K": 153}, "D3(BJ)_dispersion's_part_of_PBE0's_value_kJ_per_mol": 13.1}, "the_broken_bond_in_PBE0-D3(BJ)": {"ligand": "acac", "binds": "by 2 of its 2 possible donor atoms", "distances_Å": {"Pd–O": [1.977, 1.977]}, "sum_of_those_bonds'_orders": 0.8, "ligand's_intrinsic_charge_e": -0.44, "ligand's_Bader_charge_e": -0.5, "electronic_energy_to_part_the_unrelaxed_fragments_kJ_per_mol": 419, "their_relaxation_afterwards_kJ_per_mol": {"the rest": -10, "the ligand": -60}}, "ceilings_on_the_rate": {"method": "A rough ceiling, as no path was searched: the equilibrium constant, times the rate at which the two products would rejoin if every collision of hard spheres 5 Å across did so, and at most kT/h. A barrier to rejoining, a change of spin or the need to line up makes the real rate lower, perhaps by powers of ten. It's the forward rate alone, in the high-pressure limit, so a small molecule at a reactor's pressure can be far slower, and a surface far faster. The rates aren't checked against measurements, and an error of 10 kJ/mol changes one 8-fold at 300 °C. The methods share their entropies, whose error can be tenfold too, and isn't in the spread.", "200 °C": {"log10_of_the_rate_per_s": {"ωB97M-V": -13.5, "PBE0-D3(BJ)": -14.7, "r²SCAN-D4": -18.4, "ωB97M(2)": -17.3, "CCSD(T)": -16.7}, "spread_across_methods_in_powers_of_ten": 4.9, "in_ωB97M-V": {"set_by": "the products' parting", "ΔH_kJ_per_mol": 323, "log10_of_the_prefactor_of_exp(−ΔH/RT)_per_s": 22.2}}, "300 °C": {"log10_of_the_rate_per_s": {"ωB97M-V": -7.2, "PBE0-D3(BJ)": -8.2, "r²SCAN-D4": -11.3, "ωB97M(2)": -10.4, "CCSD(T)": -9.9}, "spread_across_methods_in_powers_of_ten": 4.1, "in_ωB97M-V": {"set_by": "the products' parting", "ΔH_kJ_per_mol": 322, "log10_of_the_prefactor_of_exp(−ΔH/RT)_per_s": 22.1}}, "400 °C": {"log10_of_the_rate_per_s": {"ωB97M-V": -2.8, "PBE0-D3(BJ)": -3.7, "r²SCAN-D4": -6.3, "ωB97M(2)": -5.5, "CCSD(T)": -5.1}, "spread_across_methods_in_powers_of_ten": 3.5, "in_ωB97M-V": {"set_by": "the products' parting", "ΔH_kJ_per_mol": 321, "log10_of_the_prefactor_of_exp(−ΔH/RT)_per_s": 22.1}}}, "species": [{"species": "Pd(acac)2", "name": "bis(acetylacetonato)palladium", "formula": "C10H14O4Pd", "spin": "singlet", "spins_tried": ["singlet", "triplet"], "starts_relaxed": {"by the learned potential": 38, "by DFT, until clearly higher": 3}, "in_PBE0-D3(BJ)": {"bonds_to_the_centre": [{"ligand": "acac", "count": 2, "binds": "by 2 of its 2 possible donor atoms", "distances_Å": {"Pd–O": [1.977, 1.977]}, "sum_of_those_bonds'_orders": 0.8, "ligand's_intrinsic_charge_e": -0.44}], "angles_degrees": {"O–Pd–O": [86, 94, 180]}, "centre's_charge_e": {"intrinsic": 0.88, "Bader": 1.0}, "dipole_moment_D": 0.0, "highest_filled_level_eV": -6.23, "orbital_gap_eV": 5.05, "zero_point_energy_kJ_per_mol": 596.9, "entropy_at_298_K_J_per_mol_K": 541, "strongest_harmonic_infrared_bands_[cm⁻¹,km/mol]": [[1453, 303], [1471, 152], [1508, 241], [1571, 646], [1638, 1031]], "atoms_Å": "Pd 0.000 0.000 0.000; C 3.077 0.939 2.755; C 2.403 0.389 1.534; O 1.157 0.599 1.488; C 3.168 -0.285 0.578; C 2.682 -0.847 -0.604; C 3.636 -1.538 -1.533; O 1.482 -0.841 -1.003; H 4.145 0.735 2.766; H 2.912 2.017 2.799; H 2.614 0.507 3.644; H 4.226 -0.378 0.771; H 4.656 -1.533 -1.155; H 3.606 -1.046 -2.506; H 3.307 -2.568 -1.682; C -3.637 1.536 1.533; C -2.683 0.845 0.605; O -1.482 0.840 1.004; C -3.168 0.283 -0.578; C -2.403 -0.389 -1.534; C -3.076 -0.938 -2.756; O -1.156 -0.598 -1.488; H -3.604 1.047 2.508; H -3.310 2.567 1.679; H -4.658 1.528 1.157; H -4.227 0.376 -0.770; H -4.146 -0.743 -2.762; H -2.901 -2.014 -2.808; H -2.621 -0.495 -3.644"}}, {"species": "Pd(acac)", "name": "(acetylacetonato)palladium", "formula": "C5H7O2Pd", "spin": "doublet", "⟨S²⟩_in_ωB97M-V": 0.753, "spins_tried": ["doublet", "quartet"], "starts_relaxed": {"by the learned potential": 30, "by DFT, until clearly higher": 2}, "in_PBE0-D3(BJ)": {"bonds_to_the_centre": [{"ligand": "acac", "count": 1, "binds": "by 2 of its 2 possible donor atoms", "distances_Å": {"Pd–O": [2.052, 2.053]}, "sum_of_those_bonds'_orders": 0.8, "ligand's_intrinsic_charge_e": -0.56}], "angles_degrees": {"O–Pd–O": [97]}, "centre's_charge_e": {"intrinsic": 0.56, "Bader": 0.58}, "centre's_intrinsic_spin_population": 0.75, "dipole_moment_D": 0.36, "highest_filled_level_eV": -6.03, "orbital_gap_eV": 4.04, "zero_point_energy_kJ_per_mol": 294.9, "entropy_at_298_K_J_per_mol_K": 404, "strongest_harmonic_infrared_bands_[cm⁻¹,km/mol]": [[1448, 258], [1470, 65], [1502, 179], [1558, 301], [1636, 360]], "atoms_Å": "Pd 0.000 0.000 0.000; C -3.672 0.076 2.206; C -2.607 0.390 1.191; O -1.556 -0.303 1.305; C -2.873 1.390 0.244; C -2.061 1.866 -0.796; C -2.603 2.962 -1.673; O -0.895 1.483 -1.101; H -4.560 0.693 2.086; H -3.264 0.221 3.208; H -3.948 -0.976 2.120; H -3.841 1.862 0.329; H -1.930 3.820 -1.627; H -3.604 3.273 -1.383; H -2.616 2.617 -2.708"}}, {"species": "acac", "name": "the neutral radical of the acetylacetonato ligand", "formula": "C5H7O2", "smiles": "CC(=O)C=C(C)[O]", "spin": "doublet", "⟨S²⟩_in_ωB97M-V": 0.77}], "notes_on_the_results": {"doubts": ["ωB97M-V's reaction energy is 30 kJ/mol below CCSD(T)'s 367 (both electronic), so the main value is unsure."]}, "run_times": ["search over shapes, conformers and spins, with the learned potential OrbMol-v2, 3 runs (14 to 29 atoms): 49 to 267 s each on 4 vCPUs (AMD EPYC).", "PBE0-D3(BJ) relaxations and vibrations, in our DFT code (29 atoms): 434 s on 16 vCPUs (AMD EPYC).", "single points in four functionals, with PBE0's charges and bond orders, in our DFT code (29 atoms): 386 s on 16 vCPUs (AMD EPYC).", "PBE0-D3(BJ) relaxations and vibrations, in our DFT code (15 atoms): 285 s on 8 vCPUs (AMD EPYC).", "single points in four functionals, with PBE0's charges and bond orders, in our DFT code (15 atoms): 211 s on 8 vCPUs (AMD EPYC).", "PBE0-D3(BJ) relaxations and vibrations, in our DFT code (14 atoms): 62 s on 4 vCPUs (AMD EPYC).", "single points in four functionals, with PBE0's charges and bond orders, in our DFT code (14 atoms): 60 s on 4 vCPUs (AMD EPYC).", "PBE0 single points without and with spin–orbit coupling, in our DFT code (29 atoms): 27 s on 16 vCPUs (AMD EPYC).", "CCSD(T) in a triple-zeta basis, and MP2 in a quadruple-zeta one, in our DFT code (29 atoms): 101 s on one H100.", "PBE0 single points without and with spin–orbit coupling, in our DFT code, 2 runs (14 to 15 atoms): 95 to 97 s each on 4 vCPUs (AMD EPYC).", "CCSD(T) in a triple-zeta basis, and MP2 in a quadruple-zeta one, in our DFT code, in which at least one calculation stopped for want of memory (15 atoms): 256 s on 16 vCPUs (AMD EPYC).", "CCSD(T) in a triple-zeta basis, and MP2 in a quadruple-zeta one, in our DFT code (15 atoms): 907 s on 32 vCPUs (AMD EPYC).", "CCSD(T) in a triple-zeta basis, and MP2 in a quadruple-zeta one, in our DFT code (14 atoms): 330 s on 16 vCPUs (AMD EPYC).", "PBE0-D3(BJ) single points of the two unrelaxed fragments, in our DFT code (15 atoms): 17 s on 8 vCPUs (AMD EPYC)."]}